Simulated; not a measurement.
{"formula": "ZrZnAl2", "space_group": "P4/mmm", "property": "plasma frequency and Fermi velocity", "method": {"name": "r²SCAN", "program": "The DFT code and BoltzTraP2 26.3.1", "known_error": "In our tests on 28 metals, its plasma frequencies missed the measured ones by 13% in the median and were mostly too high, most of all in the magnets Fe and FeSn, at 1.7 and 2.6 times the measured."}, "notes": ["BoltzTraP2 interpolated the bands from 280 irreducible k-points. The sums over the Fermi surface are at 300 K, without spin–orbit coupling. The plasma frequency is Drude's, unscreened. All electrons are taken to have one mean free path λ, which isn't calculated. Correlations that make electrons heavier are left out."], "values": {"plasma_frequency_eV": 5.62, "rms_fermi_velocity_1e5_m_per_s": 9.35, "resistivity_times_mean_free_path_1e-16_ohm_m2": 15.2, "lowest_plasma_frequency_eV": 5.5, "highest_plasma_frequency_eV": 5.85, "resistivity_times_mean_free_path_along_best_axis_1e-16_ohm_m2": 14.2, "resistivity_times_mean_free_path_along_worst_axis_1e-16_ohm_m2": 15.7}, "structure": {"cell": {"a": 4.077, "c": 4.021}, "sites": [["Zr", "1a", 0, 0, 0], ["Zn", "1c", 0.5, 0.5, 0], ["Al", "2e", 0, 0.5, 0.5]], "relaxed_in": "r²SCAN", "starting_structure": "a calculated one from the Materials Project"}, "ground_state": {"method": "r²SCAN", "program": "dft", "energy_above_hull_meV_per_atom": 0, "magnetic_order": "none"}, "notes_on_the_results": {"notes": ["The plasma frequency is 5.50 eV in the ab plane and 5.85 along c, with a root mean square of 5.62. On their own k-mesh, these sums have 0.23 states per eV and atom at the Fermi level.", "The resistivity times λ is 15.7 × 10⁻¹⁶ Ω m² in the ab plane and 14.2 along c, with a harmonic mean of 15.2."]}, "run_times": {"this_property": ["r²SCAN single point with band energies, 3 runs (4 atoms, 640 k-points): from 8 s (bands at 115 k-points) to 10 s (bands at 320 k-points) on 4 vCPUs (AMD EPYC), summing to 27 s.", "BoltzTraP2, band interpolation and Boltzmann transport, 2 runs (4 atoms, 2 bands): 6 s (115 irreducible k-points) and 6 s (280 irreducible k-points) on 4 vCPUs (Intel Xeon).", "Together these used 2.6 vCPU-minutes."]}}